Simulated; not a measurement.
{"formula": "Ga6(BO3)5F3", "space_group": "P6_3/m", "property": "relaxed structure and formation energy", "method": {"name": "r²SCAN", "program": "dft", "known_error": "On oxides and halides in our tests, it missed measured formation enthalpies by 0.07 eV per atom and volumes by 1% on average. Its competing phases and elements may have used any of our builds. Put on one zero, their energies agreed within 0.13 meV per atom in nine of ten, but about one magnetic run in fifty ended in another state."}, "notes": ["A learned potential took the relaxation's first steps, and DFT finished it. No distortion of lower symmetry was looked for, except any that an order of spins or orbitals brings, so the crystal may be unstable against one.", "The hull is built from a list of measured and predicted phases of these elements, in the same method. Most of those were relaxed by a learned potential and then loosely by DFT, which in a few left the potential's cell as it was.", "A label such as B1 counts that element's sites, in the structure's order.", "Our list of phases has no other structure of this formula, so none was compared.", "The gap in r²SCAN is typically 20 to 30% too narrow, by our tests."], "values": {"formation_energy_eV_per_atom": -2.444, "energy_above_hull_meV_per_atom": 0, "cohesive_energy_eV_per_atom": 5.66, "band_gap_eV": 5.4, "gap_is_direct": false, "least_direct_gap_eV": 5.44, "density_g_per_cm3": 4.55, "volume_Å3_per_atom": 9.69, "magnetic_order": "none", "dimensions_of_bonding": 3, "is_polar": false, "nearest_neighbours_Å": {"B–O": 1.37, "Ga–F": 1.91}, "neighbours": {"Ga": "1 F at 1.91 Å and 5 O at 1.93 to 2.00 Å [GaFO₅ octahedron, angles 79 to 101°]", "B1 and B2": "3 O at 1.37 to 1.39 Å", "O1, O2 and O3": "1 B at 1.37 to 1.39 Å and 2 Ga at 1.93 to 2.00 Å", "F": "2 Ga at 1.91 Å (102° apart)"}, "shortest_distances_of_other_pairs_Å": {"Ga–Ga": 2.98}, "lowest_mixture_of_other_formulas": [{"formula": "GaBO3", "space_group": "R-3c", "share_of_atoms": 0.69, "formation_energy_eV_per_atom": -2.343, "structure_is_from": "the Materials Project"}, {"formula": "Ga2(BO3)F3", "space_group": "P321", "share_of_atoms": 0.31, "formation_energy_eV_per_atom": -2.615, "structure_is_from": "our own calculations"}], "energy_above_that_mixture_meV_per_atom": -17}, "structure": {"cell": {"a": 8.759, "c": 8.458}, "sites": [["Ga", "12i", 0.0133, 0.3493, 0.074], ["B", "4f", "1/3", "2/3", 0.5513], ["B", "6h", 0.2333, 0.2295, 0.25], ["O", "6h", 0.3049, 0.1214, 0.25], ["O", "12i", 0.085, 0.8054, 0.1067], ["O", "12i", 0.1538, 0.5635, 0.5529], ["F", "6h", 0.1133, 0.5052, 0.25]], "relaxed_in": "r²SCAN", "before_relaxation": {"source": "a guess, made by putting other elements into another crystal's structure, and relaxing or resizing it with learned potentials", "space_group": "P6_3/m", "cell": {"a": 8.788, "c": 8.486}, "sites": [["Ga", "12i", 0.0097, 0.3471, 0.0732], ["B", "4f", "1/3", "2/3", 0.5489], ["B", "6h", 0.2315, 0.2306, 0.25], ["O", "6h", 0.3068, 0.1263, 0.25], ["O", "12i", 0.0878, 0.8087, 0.107], ["O", "12i", 0.1543, 0.5631, 0.5504], ["F", "6h", 0.1048, 0.5014, 0.25]]}}, "notes_on_the_results": {"notes": ["Through its 5 O and 1 F, Ga shares edges with 2 Ga, and corners with 2 Ga (Ga–O–Ga 112°) and 5 B. Through its 3 O, each B shares corners with 6 Ga.", "The formation energy is relative to α-Ga, α-rhombohedral B, O₂ molecules and F₂ molecules.", "The relaxed crystal is itself among the listed phases, one built by analogy with a form of Al₆B₅O₁₅F₃.", "No moments survive from a start with parallel spins.", "The band gap is indirect, from a point near k = (0.07, 0.33, 0) to Γ. The least direct gap lies at Γ. Here k is in the reciprocal axes of the conventional cell."]}, "run_times": {"relaxation_and_ground_state": ["The learned potential PET-MAD, first guess at the structure, which DFT may not use (58 atoms): 18 s on 4 vCPUs (AMD EPYC).", "r²SCAN single point, 2 runs (58 atoms): 13 s (3×3×3 k-mesh, spin-polarised) and 15 s (5×5×5 k-mesh) on 16 vCPUs (AMD EPYC).", "r²SCAN relaxation (58 atoms, 3×3×3 k-mesh, 5 steps): 13 s on 16 vCPUs (AMD EPYC).", "r²SCAN single point with band energies, 2 runs (58 atoms, 3×3×3 k-mesh): 14 s (bands at 24 k-points) and 23 s (bands at 47 k-points) on 16 vCPUs (AMD EPYC).", "Together these used 22 vCPU-minutes."]}}